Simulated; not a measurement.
{"formula": "Na3Cu3As2", "space_group": "R-3m", "property": "refractive index and optical absorption", "method": {"name": "r²SCAN by independent particles, moved to HSE06's gap, without excitons, local fields, phonons or spin–orbit coupling", "program": "dft", "known_error": "In our tests on 54 crystals with direct gaps over 1.2 eV, it missed the refractive index measured below the gap by 3% on average, while Abbe numbers were about a quarter too high, and absorption near the edge was often only half the measured."}, "notes": ["The onsets share the error of HSE06's gap. In our tests on 80 compounds of Cu or Ag, HSE06 missed the measured gap by 0.35 eV on average, and was usually too narrow.", "Coordinates of k are in the reciprocal axes of the conventional cell."], "caution": "Some of these results are doubtful; see the notes after them.", "values": {"refractive_index_at_long_wavelengths": 3.36, "electronic_permittivity": 11.4, "refractive_index_at_589_nm": 4.44, "refractive_index_at_589_nm_by_polarisation": {"across c": 4.91, "along c": 3.52}, "birefringence_at_long_wavelengths": 0.571, "birefringence_at_589_nm": 1.392, "abbe_number": null, "onset_of_direct_absorption_at_1_per_μm_eV": 1.21, "onset_above_band_gap_eV": 0.28, "onset_of_direct_absorption_at_10_per_μm_eV": 1.8, "direct_absorption_at_589_nm_per_μm": 41, "efficiency_of_an_ideal_solar_cell_0.5_μm_thick_by_direct_absorption_percent": 23.0}, "structure": {"cell": {"a": 5.209, "c": 19.732}, "sites": [["Na", "3a", 0, 0, 0], ["Na", "6c", 0, 0, 0.4104], ["Cu", "9d", 0.5, 0, 0.5], ["As", "6c", 0, 0, 0.2581]], "relaxed_in": "r²SCAN", "starting_structure": "a guess, made by putting other elements into another crystal's structure, and relaxing or resizing it with learned potentials"}, "ground_state": {"method": "r²SCAN", "program": "dft", "energy_above_hull_meV_per_atom": 0, "magnetic_order": "none"}, "notes_on_the_results": {"notes": ["Every transition is moved up by 0.52 eV, which makes the least direct gap 1.21 eV, as in HSE06. The band gap in HSE06 is 0.93 eV, and without phonons nothing is absorbed between the two.", "The transition across r²SCAN's least direct gap, at a point near k = (0, 0, 0.71), is allowed: its Kane energy 2|p|²/m is 3.69 eV, as a mean over polarisations (5.5 across c and 0.00 along c). That is summed over the 2 transitions within about 0.03 eV of the lowest.", "Some polarisation reaches 1 per μm at 1.21 eV, and at 1.69 eV all of them do, a spread of 0.48 eV. By axis, it is first reached at 1.21 eV across c and 1.69 eV along c.", "Up to 8 eV, the mean ε₂, smoothed by 0.1 eV, has 5 peaks, of which the lowest in energy and the most prominent are 5.3 at 1.4 eV, 19 at 2.2 eV, 11 at 3.2 eV and 12 at 3.9 eV.", "Light of 589 nm lies above the direct gap, so the index there is the real part of a complex one, which we haven't tested and which can change fast with the wavelength. The mean index doesn't rise from 656 nm to 486, where it is 4.44 and 2.52, so it has no Abbe number.", "The mean indices, the absorption, its onsets and the efficiency are from n and k averaged over the three principal polarisations, whose permittivities are the eigenvalues of the complex tensor. The electronic permittivity is the mean of those eigenvalues in the static limit, and so needn't be the mean index squared. At 589 nm the three polarisations have indices of 3.52, 4.91 and 4.91, and coefficients 4πk/λ of 3.3, 60 and 60 per μm. Where the polarisations differ much, a real film or powder can be far from their mean, depending on its grains' size and orientation.", "Sunlight (AM1.5G) offers 51.8 mA/cm² above the band gap of 0.93 eV, of which a film 500 nm thick on a mirror, with no reflection at its front, absorbs 39.4 by direct transitions. With only the radiative loss of a perfect absorber with that gap, a film's efficiency would be 23.0%.", "Spin–orbit coupling, which is left out, narrows the band gap by 0.05 eV, and may move the onsets by as much.", "The remaining notes are on the crystal's structure and ground state.", "In r²SCAN, a gap as narrow as this crystal's is often half the real one, or less."]}, "run_times": {"this_property": ["HSE06 single point with band energies (8 atoms, 108 k-points, bands at 2 k-points): 15 s on 16 vCPUs (AMD EPYC).", "r²SCAN single point with independent-particle optics (8 atoms, 245 k-points, 88 bands, k·p interpolation between the k-points): 1.8 min on 4 vCPUs (Intel Xeon).", "r²SCAN single point with independent-particle optics (8 atoms, 245 k-points, 1 k-point for the optics, 12 empty bands): 20 s on 4 vCPUs (Intel Xeon).", "Together these used 13 vCPU-minutes."]}}